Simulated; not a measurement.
{"formula": "BaCu2GeS4", "space_group": "P3_121", "property": "the gap and the moments in HISS, a hybrid with two range separations", "method": {"name": "a middle-range hybrid, starting from the crystal as relaxed in r²SCAN", "program": "dft", "run_in": "HISS", "in_general": "HISS has exact exchange only at middle range (Lucero et al., 2012). Spin–orbit coupling and zero-point motion are left out. Allowing for those, in our tests it usually beat HSE06 in main-group semiconductors above 1.5 eV (tetrahedral ones mostly within 0.3), copper and silver halides, and wide-gap ionic crystals, though there it stays too narrow. Narrower gaps were too wide, and transition-metal oxides' by up to 3 eV. The DFT code gives the levels and the moments, and our own scripts find the band edges among them.", "caveats": ["The authors of HISS fitted its three parameters partly to the band gaps of a small set of solids, and this crystal may have been among them."]}, "notes": ["The DFT code calculated the crystal as relaxed in r²SCAN, with no atom moved, in HISS, which has exact exchange only at middle range, on PBE: at most 36%, where two electrons are 0.8 Å apart, and none where they meet or are far apart."], "structure": {"cell": {"a": 6.229, "c": 15.446}, "sites": [["Ba", "3a", 0.4318, 0, "1/3"], ["Cu", "6c", 0.0684, 0.4218, 0.4221], ["Ge", "3b", 0.2886, 0, "5/6"], ["S", "6c", 0.0461, 0.5306, 0.0528], ["S", "6c", 0.0944, 0.7632, 0.498]], "relaxed_in": "r²SCAN", "starting_structure": "a measured one from the Crystallography Open Database"}, "values": {"band_gap_by_HISS_in_eV": 2.86, "excess_of_the_least_direct_gap_over_the_band_gap_by_HISS_in_eV": 0.12}, "notes_on_the_results": {"notes": ["Band gap (HISS): 2.86 eV, indirect, from a point near k = (0, 0, 0.19) to K. The least direct gap is 2.98 eV, at Γ. r²SCAN's own gap is 1.46 eV, and direct. Here k is in the reciprocal axes of the conventional cell."], "on_the_method": {"caveats": ["It was published in P3₁, but has P3₁21 within 0.1 Å."]}}, "run_times": {"this_calculation": ["HISS single point with band energies (24 atoms, 36 k-points, bands at 4 k-points): 4.0 min on 16 vCPUs (AMD EPYC)."]}}